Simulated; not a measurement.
{"material": "Zn(0001) on N-ended Ta₂N(0001) (ε-Fe₂N structure)", "family": "metal films on conducting carbides and nitrides", "design": {"metal": "Zn(0001)", "substrate": "Ta2N(0001):N"}, "interface": "Zn(0001) on N-ended Ta₂N(0001) (ε-Fe₂N structure)", "metal_structure": "hcp", "model": "A clean film on a clean face, at 0 K. It is strained to a common cell with at least six of its atoms to a layer, and never to a smaller one or a multiple of that, even where the two lattices match, so it usually meets the face at many different sites. The work of adhesion is the work to part them, or twice the metal's surface energy if that is less. The contact angle follows from it by the Young–Dupré equation.", "method": "r²SCAN+rVV10 with PAW at 450 eV, in the DFT code. The learned potential PET-MAD searched for the face's reconstruction and the film's placing, and DFT relaxed the lowest that it found, with the ceramic's lower half held and the film's outer layers rigid. There is no dipole correction. The metal's surface energy is for the film's own strain, by r²SCAN+rVV10, with its own PAW datasets and a smooth cutoff centred on 360 eV. The crystal was strained in the plane as the film is, and its planes' spacing was relaxed. A slab of eight such planes, with one cell in the plane and so no room to reconstruct, was relaxed, and counted from that crystal. With no strain that method gives 0.58 J/m², against 0.58 at 450 eV in the DFT code. Each material's crystal, the ceramic's surface energy and an insulator's band edges were calculated once beforehand, and aren't among this design's timed runs. The crystals and edges are from the DFT code, and a surface energy whose method isn't given above is from the DFT code.", "check_against_measurements": {"summary": "The work of adhesion was compared with published wetting, mostly read at second hand (Samsonov 1980, Xiao 1996, Nicholas 1998, Frage 2002, and others). Nearly all is of liquid drops, whose works were divided by 0.78, the median ratio of the liquids' measured tensions to the calculated surface energies. Only six pairs on these crystals were scored, too few for a verdict. Changes between Ag, Cu, Co and Ni on TiN were 0.89 J/m² off, against 1.68 for predicting none. The one change of substrate was 2.7 J/m² off, against a single doubtful angle for Co on ZrN, so the least change is supported only for a change of metal. On TiN and TiC, Ag, Cu, Co and Sn came out 0.5 to 1.2 J/m² too high. Pairs that reacted in the laboratory or were disputed were left out, though some are allowed here, such as Co on TiC. The angle was not scored, and the height is unchecked. Those six are all on the rock salt structure. Two that were found later, Cu on Mo₂C and Ag on Ti₂SnC, were missed by 0.1 and 0.2 J/m². The second was calculated to wet fully, so its value is just twice silver's surface energy. The other structures are unchecked, as are films of Sb, Bi and compounds.", "properties": {"work of adhesion": {"bar": "missed, with an error in a change of 1.30 J/m² where at most 0.45 was allowed, on 4 independent changes where 8 were needed", "least_change_taken_as_resolved": "1.5 J/m²"}}}, "warnings": ["This face's ending names its highest atoms, or an ionic crystal's highest cation, which needn't make up its whole outer plane."], "caution": "Some of these results are doubtful; see the notes after them.", "work_of_adhesion_J_per_m2": 0.96, "work_to_part_J_per_m2": 0.96, "work_to_part_before_sides_relax_J_per_m2": 1.46, "work_to_part_by_PET_MAD_J_per_m2": 0.92, "given_back_as_sides_relax_J_per_m2": {"film": 0.38, "ceramic": 0.12}, "contact_angle_degrees": 36, "metal_surface_energy_J_per_m2": 0.53, "ceramic_surface_energy_mean_of_both_faces_J_per_m2": 3.24, "first_layer_above_highest_ceramic_atom_angstrom": 2.35, "first_layer_to_nearest_ceramic_atom": {"Zn–Ta": {"least_angstrom": 3.13, "mean_angstrom": 3.56, "film_atoms": 13, "film_atoms_near_the_least": 7, "near_means_within_angstrom": 0.35}, "Zn–N": {"least_angstrom": 2.07, "mean_angstrom": 2.75, "film_atoms": 13, "film_atoms_near_the_least": 6, "near_means_within_angstrom": 0.35}}, "in_the_top_angstrom_of_a_cell_of_the_bare_face": "2 N and 3 Ta", "area_angstrom2": 72.4, "film_principal_strains": [-0.0312, -0.0312], "angle_as_laid_between_film_shortest_in_plane_bond_and_face_shortest_repeat_degrees": 16.1, "k_mesh": [3, 3, 1], "crystals": ["Ta₂N is indexed in P-31m, with a = 5.279 Å, c = 4.921 Å, as DFT relaxed it. It started from the Materials Project's entry mp-1079438, which PET-MAD relaxed first."], "structure_relaxed_by_PET_MAD": {"cell_angstrom": [[-7.918, -4.572, 0.0], [0.0, -9.143, 0.0], [0.0, 0.0, 29.338]], "elements": ["Ta", "Ta", "Ta", "Ta", "Ta", "Ta", "Ta", "Ta", "Ta", "N", "N", "N", "Ta", "Ta", "Ta", "Ta", "Ta", "Ta", "Ta", "Ta", "Ta", "N", "N", "N", "N", "N", "N", "Ta", "Ta", "Ta", "Ta", "Ta", "Ta", "Ta", "Ta", "Ta", "N", "N", "N", "Ta", "Ta", "Ta", "Ta", "Ta", "Ta", "Ta", "Ta", "Ta", "N", "N", "N", "N", "N", "N", "Zn", "Zn", "Zn", "Zn", "Zn", "Zn", "Zn", "Zn", "Zn", "Zn", "Zn", "Zn", "Zn", "Zn", "Zn", "Zn", "Zn", "Zn", "Zn", "Zn", "Zn", "Zn", "Zn", "Zn", "Zn", "Zn", "Zn", "Zn", "Zn", "Zn", "Zn", "Zn", "Zn", "Zn", "Zn", "Zn", "Zn", "Zn", "Zn", "Zn", "Zn", "Zn", "Zn", "Zn", "Zn", "Zn", "Zn", "Zn", "Zn", "Zn", "Zn", "Zn"], "positions_angstrom": [[-3.557, -6.166, 5.5], [-0.917, -1.594, 5.5], [-6.196, -10.738, 5.5], [-0.918, -7.548, 5.501], [-6.197, -7.548, 5.501], [-3.558, -2.977, 5.501], [-3.436, -9.144, 5.504], [-0.796, -4.572, 5.504], [-6.075, -4.572, 5.504], [-7.918, -4.572, 6.625], [-5.278, -9.143, 6.625], [-2.639, -4.572, 6.625], [-4.405, -7.63, 7.87], [-1.766, -3.058, 7.87], [-7.045, -12.202, 7.87], [-1.766, -6.085, 7.87], [-7.045, -6.085, 7.87], [-4.405, -10.657, 7.87], [-1.748, -9.143, 7.868], [-7.027, -9.143, 7.868], [-4.387, -4.572, 7.868], [-2.64, -7.62, 9.115], [-0.0, -3.048, 9.115], [-5.279, -3.048, 9.115], [-5.279, -6.096, 9.115], [-2.64, -1.524, 9.115], [0.0, -6.096, 9.115], [-3.524, -6.11, 10.394], [-0.886, -1.534, 10.368], [-6.168, -10.68, 10.374], [-0.884, -7.612, 10.367], [-6.164, -7.61, 10.373], [-3.528, -3.04, 10.393], [-3.505, -9.147, 10.374], [-0.868, -4.57, 10.394], [-6.148, -4.574, 10.369], [-7.918, -13.715, 11.546], [-5.279, -9.144, 11.55], [-2.639, -4.572, 11.569], [-4.365, -7.605, 12.76], [-1.77, -3.041, 12.826], [-7.034, -12.165, 12.769], [-1.752, -6.097, 12.823], [-7.02, -6.118, 12.769], [-4.405, -10.709, 12.758], [-1.791, -9.154, 12.767], [-7.076, -9.122, 12.758], [-4.408, -4.585, 12.824], [-2.622, -7.647, 13.824], [-7.909, -7.597, 13.824], [-5.309, -3.057, 13.823], [-5.282, -6.157, 13.815], [-2.69, -10.642, 13.813], [-7.873, -10.644, 13.813], [-5.6, -10.589, 16.808], [-7.583, -12.293, 16.769], [-6.864, -14.726, 16.771], [-6.379, -17.294, 16.808], [-9.332, -14.136, 16.776], [-8.546, -16.466, 15.723], [-7.982, -19.187, 15.734], [-11.082, -15.601, 15.732], [-10.562, -18.289, 15.374], [-9.992, -20.954, 15.724], [-13.153, -17.452, 15.724], [-12.628, -20.075, 15.739], [-11.795, -13.264, 16.807], [-6.766, -18.641, 19.13], [-8.7, -11.104, 19.086], [-7.92, -13.715, 19.041], [-7.322, -16.187, 19.072], [-10.358, -12.996, 19.07], [-9.789, -15.702, 19.089], [-9.053, -17.94, 17.92], [-12.146, -14.831, 19.126], [-11.611, -17.165, 17.919], [-11.006, -19.762, 17.92], [-6.074, -11.968, 19.07], [-5.264, -14.348, 19.088], [-12.758, -21.397, 19.128], [-5.686, -10.554, 21.467], [-7.513, -12.312, 21.467], [-6.904, -14.774, 21.467], [-6.295, -17.236, 21.467], [-9.34, -14.071, 21.467], [-8.731, -16.532, 21.467], [-8.122, -18.994, 21.467], [-11.167, -15.829, 21.467], [-10.558, -18.291, 21.467], [-9.949, -20.752, 21.467], [-12.995, -17.587, 21.467], [-12.386, -20.049, 21.467], [-11.776, -13.367, 21.467], [-6.701, -18.642, 23.838], [-8.528, -11.257, 23.838], [-7.919, -13.719, 23.838], [-7.31, -16.181, 23.838], [-10.355, -13.016, 23.838], [-9.746, -15.477, 23.838], [-9.137, -17.939, 23.838], [-12.183, -14.774, 23.838], [-11.574, -17.236, 23.838], [-10.964, -19.697, 23.838], [-6.092, -11.961, 23.838], [-5.482, -14.422, 23.838], [-12.792, -21.456, 23.838]]}, "structure_relaxed_by_DFT": {"cell_angstrom": [[-7.918, -4.572, 0.0], [0.0, -9.143, 0.0], [0.0, 0.0, 29.338]], "elements": ["Ta", "Ta", "Ta", "Ta", "Ta", "Ta", "Ta", "Ta", "Ta", "N", "N", "N", "Ta", "Ta", "Ta", "Ta", "Ta", "Ta", "Ta", "Ta", "Ta", "N", "N", "N", "N", "N", "N", "Ta", "Ta", "Ta", "Ta", "Ta", "Ta", "Ta", "Ta", "Ta", "N", "N", "N", "Ta", "Ta", "Ta", "Ta", "Ta", "Ta", "Ta", "Ta", "Ta", "N", "N", "N", "N", "N", "N", "Zn", "Zn", "Zn", "Zn", "Zn", "Zn", "Zn", "Zn", "Zn", "Zn", "Zn", "Zn", "Zn", "Zn", "Zn", "Zn", "Zn", "Zn", "Zn", "Zn", "Zn", "Zn", "Zn", "Zn", "Zn", "Zn", "Zn", "Zn", "Zn", "Zn", "Zn", "Zn", "Zn", "Zn", "Zn", "Zn", "Zn", "Zn", "Zn", "Zn", "Zn", "Zn", "Zn", "Zn", "Zn", "Zn", "Zn", "Zn", "Zn", "Zn", "Zn", "Zn"], "positions_angstrom": [[-3.557, -6.166, 5.5], [-0.917, -1.594, 5.5], [-6.196, -10.738, 5.5], [-0.918, -7.548, 5.501], [-6.197, -7.548, 5.501], [-3.558, -2.977, 5.501], [-3.436, -9.144, 5.504], [-0.796, -4.572, 5.504], [-6.075, -4.572, 5.504], [-7.918, -4.572, 6.625], [-5.278, -9.143, 6.625], [-2.639, -4.572, 6.625], [-4.405, -7.63, 7.87], [-1.766, -3.058, 7.87], [-7.045, -12.202, 7.87], [-1.766, -6.085, 7.87], [-7.045, -6.085, 7.87], [-4.405, -10.657, 7.87], [-1.748, -9.143, 7.868], [-7.027, -9.143, 7.868], [-4.387, -4.572, 7.868], [-2.64, -7.62, 9.115], [-0.0, -3.048, 9.115], [-5.279, -3.048, 9.115], [-5.279, -6.096, 9.115], [-2.64, -1.524, 9.115], [0.0, -6.096, 9.115], [-3.52, -6.103, 10.382], [-0.884, -1.53, 10.365], [-6.167, -10.672, 10.362], [-0.884, -7.614, 10.365], [-6.159, -7.611, 10.362], [-3.526, -3.044, 10.382], [-3.512, -9.148, 10.362], [-0.873, -4.568, 10.382], [-6.152, -4.572, 10.365], [-7.919, -13.716, 11.536], [-5.28, -9.144, 11.532], [-2.64, -4.572, 11.571], [-4.369, -7.606, 12.772], [-1.757, -3.02, 12.82], [-7.026, -12.157, 12.77], [-1.737, -6.114, 12.82], [-7.016, -6.126, 12.77], [-4.403, -10.702, 12.771], [-1.798, -9.151, 12.77], [-7.067, -9.125, 12.771], [-4.427, -4.585, 12.82], [-2.618, -7.634, 13.799], [-7.92, -7.595, 13.799], [-5.302, -3.062, 13.799], [-5.275, -6.152, 13.794], [-2.691, -10.645, 13.794], [-7.874, -10.637, 13.794], [-5.604, -10.596, 16.686], [-7.547, -12.305, 16.62], [-6.882, -14.75, 16.622], [-6.374, -17.287, 16.685], [-9.332, -14.101, 16.622], [-8.594, -16.506, 15.75], [-8.03, -19.148, 15.764], [-11.081, -15.669, 15.764], [-10.559, -18.29, 15.46], [-9.998, -20.885, 15.75], [-13.087, -17.479, 15.749], [-12.569, -20.052, 15.764], [-11.784, -13.275, 16.684], [-6.764, -18.641, 19.027], [-8.652, -11.163, 19.013], [-7.922, -13.72, 18.906], [-7.319, -16.178, 18.986], [-10.353, -13.014, 18.987], [-9.772, -15.629, 19.014], [-9.089, -17.937, 18.026], [-12.158, -14.828, 19.028], [-11.604, -17.192, 18.025], [-10.991, -19.744, 18.028], [-6.096, -11.967, 18.986], [-5.342, -14.366, 19.014], [-12.764, -21.406, 19.027], [-5.688, -10.554, 21.428], [-7.515, -12.313, 21.428], [-6.906, -14.774, 21.428], [-6.297, -17.236, 21.428], [-9.342, -14.071, 21.428], [-8.733, -16.533, 21.428], [-8.124, -18.994, 21.428], [-11.17, -15.829, 21.428], [-10.561, -18.291, 21.428], [-9.952, -20.753, 21.428], [-12.997, -17.588, 21.428], [-12.388, -20.049, 21.428], [-11.779, -13.368, 21.428], [-6.703, -18.643, 23.798], [-8.53, -11.258, 23.798], [-7.921, -13.719, 23.798], [-7.312, -16.181, 23.798], [-10.358, -13.016, 23.798], [-9.748, -15.478, 23.798], [-9.139, -17.939, 23.798], [-12.185, -14.774, 23.798], [-11.576, -17.236, 23.798], [-10.967, -19.698, 23.798], [-6.094, -11.961, 23.798], [-5.485, -14.423, 23.798], [-12.794, -21.456, 23.798]]}, "notes_on_the_results": {"warnings": ["To fit the cell, the film's area is reduced by over 5%. The metal's surface energy is that strained film's. The comparison with measurements used unstrained ones, so it doesn't test this one.", "The work to part, the contact angle and any cap on the work of adhesion are the strained film's too. A thick film or a drop would shed the strain, and its values would need a less strained cell.", "In every placing that PET-MAD tried, some atom left its layer, so this interface is not abrupt."]}, "run_times": ["search of a film's placings with PET-MAD (106 atoms): 125 s on 16 vCPUs (AMD EPYC).", "r²SCAN+rVV10 relaxation of a slab, 5 runs (52 to 106 atoms): 41 to 644 s each on 16 vCPUs (AMD EPYC, Intel Xeon).", "r²SCAN+rVV10 relaxation of a metal's crystal and slab, 2 runs (2 to 8 atoms): 37 to 47 s each on 16 vCPUs (Intel Xeon)."]}